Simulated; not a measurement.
{"formula": "GaTe", "space_group": "P6_3/mmc", "property": "point defect", "of": {"defect": "O on Te's site"}, "method": {"name": "HSE06 supercell at one k-point, with the atoms held where r²SCAN+rVV10 left them after a search in PBEsol, and corrected for its size", "program": "VASP 6.6.1, with our DFT code for the band gap and the permittivities, and pydefect 0.10.1 for the correction", "known_error": "This sort of defect wasn't checked systematically, but donors' levels deeper than 0.1 eV were 0.3 eV from measured ones on average, and anion vacancies' 0.5 eV."}, "notes": ["Charges from +2 to −2 were calculated, in a supercell of 56 atoms whose images lie 10.8 Å apart. There, at one mean-value k-point, away from Γ, VASP relaxed 17 defect structures with PBEsol, and then, with r²SCAN+rVV10, the best at each charge that the defect held. A relaxation stops, often at its first step in the second functional, once it is predicted to gain under 4 meV more in the first or 8 meV in the second, and that gain is counted. One that runs out of steps may have up to 50 meV left. The size correction (after Kumagai and Oba) uses a static permittivity of 7.1 to 11.5 by axis.", "An electron that might trap itself beside it wasn't sought. Only the nearest neighbours are listed, so longer bonds may be left out.", "The remaining notes are on the crystal's structure and ground state.", "Without spin–orbit coupling, a narrow gap in r²SCAN+rVV10 of a compound of Sb, Te, Hg or Tl can be too wide as well as too narrow."], "structure": {"cell": {"a": 4.068, "c": 16.986}, "sites": [["Ga", "4f", "1/3", "2/3", 0.1786], ["Te", "4f", "1/3", "2/3", 0.6044]], "relaxed_in": "r²SCAN+rVV10", "starting_structure": "a calculated one from the Materials Project"}, "values": {"host_band_gap_eV": 0.89, "stable_charges": [0], "transition_levels": []}, "ground_state": {"method": "r²SCAN+rVV10", "program": "our DFT code", "energy_above_hull_meV_per_atom": 0, "magnetic_order": "none"}, "notes_on_the_results": {"notes": ["VASP then ran HSE06 on three of the defect's structures and on the perfect cell, with the atoms held. Those are the states that were stable in r²SCAN or might become so, and the hybrid hasn't tested any other charge. The valence-band top is the perfect cell's highest level, moved by r²SCAN's step from its k-point to the true top, and the gap of 0.9 eV is HSE06's by our DFT code. These values leave out spin–orbit coupling, which narrows the ground state's gap by 0.09 eV.", "The defect is neutral at every Fermi level, with no level found in the gap. No positive state was found to be stable in the gap. No negative state was found to be stable in the gap (though the crossing (0/−1) lies only 0.33 eV inside the conduction band).", "Counting from the valence-band top, the study from r²SCAN+rVV10's energies, in the same gap, has no level in the gap.", "At a charge of 0, it has 3 Ga at 1.99 Å, where Te had 3 Ga at 2.66 Å, and lies 0.8 Å off the site."]}, "run_times": {"this_property": ["Our DFT code, r²SCAN single point, 2 runs (8 atoms): 8 s (72 k-points) and 10 s (243 k-points) on 4 vCPUs (AMD EPYC).", "Our DFT code, r²SCAN single point with band energies, 4 runs (8 atoms): from 7 s (98 k-points, bands at 4 k-points) to 18 s (128 k-points, bands at 79 k-points) on 4 vCPUs (AMD EPYC), summing to 44 s.", "Our DFT code, HSE06 single point with band energies (8 atoms, 98 k-points, bands at 1 k-point): 41 s on 16 vCPUs (AMD EPYC).", "Our DFT code, r²SCAN DFPT Γ-point phonons, permittivity and Born charges with their ground state (8 atoms, 128 k-points, 432-point k-mesh for the density and further k-points of its own for the field's response): 47 s on 16 vCPUs (AMD EPYC).", "pydefect, finite-size charge corrections, 19 runs: 2 to 3 s each on 4 vCPUs (Intel Xeon), summing to 40 s.", "Its runs, timed or not, include those on the perfect crystal, and the semilocal search for the defect's structures."]}}